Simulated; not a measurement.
{"material": "CoAl(110) on Ta-ended TaN(0001) (tungsten carbide structure)", "family": "metal films on conducting carbides and nitrides", "design": {"metal": "CoAl(110)", "substrate": "theta-TaN(0001):Ta"}, "interface": "CoAl(110) on Ta-ended TaN(0001) (tungsten carbide structure)", "metal_structure": "caesium chloride", "model": "A clean film on a clean face, at 0 K. It is strained to a common cell with at least six of its atoms to a layer, and never to a smaller one or a multiple of that, even where the two lattices match, so it usually meets the face at many different sites. The work of adhesion is the work to part them, or twice the metal's surface energy if that is less. The contact angle follows from it by the Young–Dupré equation.", "method": "r²SCAN+rVV10 with PAW at 450 eV, in the DFT code. The learned potential PET-MAD searched for the face's reconstruction and the film's placing, and DFT relaxed the lowest that it found, with the ceramic's lower half held and the film's outer layers rigid. There is no dipole correction. Each material's crystal and surface energy, and an insulator's band edges, were calculated once beforehand, and aren't among this design's timed runs.", "check_against_measurements": {"summary": "The work of adhesion was compared with published wetting, mostly read at second hand (Samsonov 1980, Xiao 1996, Nicholas 1998, Frage 2002, and others). Nearly all is of liquid drops, whose works were divided by 0.78, the median ratio of the liquids' measured tensions to the calculated surface energies. Only six pairs on these crystals were scored, too few for a verdict. Changes between Ag, Cu, Co and Ni on TiN were 0.89 J/m² off, against 1.68 for predicting none. The one change of substrate was 2.7 J/m² off, against a single doubtful angle for Co on ZrN, so the least change is supported only for a change of metal. On TiN and TiC, Ag, Cu, Co and Sn came out 0.5 to 1.2 J/m² too high. Pairs that reacted in the laboratory or were disputed were left out, though some are allowed here, such as Co on TiC. The angle was not scored, and the height is unchecked. Those six are all on the rock salt structure. Two that were found later, Cu on Mo₂C and Ag on Ti₂SnC, were missed by 0.1 and 0.2 J/m². The second was calculated to wet fully, so its value is just twice silver's surface energy. The other structures are unchecked, as are films of Sb, Bi and compounds.", "properties": {"work of adhesion": {"bar": "missed, with an error in a change of 1.30 J/m² where at most 0.45 was allowed, on 4 independent changes where 8 were needed", "least_change_taken_as_resolved": "1.5 J/m²"}}}, "warnings": ["This face's ending names its highest atoms, or an ionic crystal's highest cation, which needn't make up its whole outer plane.", "The film is perfectly ordered, and none of its elements is let gather at a face. Its contact angle is only formal."], "work_of_adhesion_J_per_m2": 5.13, "work_to_part_J_per_m2": 5.13, "work_to_part_before_sides_relax_J_per_m2": 5.68, "work_to_part_by_PET_MAD_J_per_m2": 5.39, "given_back_as_sides_relax_J_per_m2": {"film": 0.5, "ceramic": 0.04}, "contact_angle_degrees": 23, "metal_surface_energy_J_per_m2": 2.67, "ceramic_surface_energy_mean_of_both_faces_J_per_m2": 4.51, "first_layer_above_highest_ceramic_atom_angstrom": 2.26, "first_layer_to_nearest_ceramic_atom": {"Al–Ta": {"least_angstrom": 2.57, "mean_angstrom": 2.67, "film_atoms": 7, "film_atoms_near_the_least": 7, "near_means_within_angstrom": 0.35}, "Al–N": {"least_angstrom": 3.78, "mean_angstrom": 3.97, "film_atoms": 7, "film_atoms_near_the_least": 6, "near_means_within_angstrom": 0.35}, "Co–Ta": {"least_angstrom": 2.4, "mean_angstrom": 2.5, "film_atoms": 7, "film_atoms_near_the_least": 7, "near_means_within_angstrom": 0.35}, "Co–N": {"least_angstrom": 3.61, "mean_angstrom": 3.77, "film_atoms": 7, "film_atoms_near_the_least": 7, "near_means_within_angstrom": 0.35}}, "in_the_top_angstrom_of_a_cell_of_the_bare_face": "1 Ta", "area_angstrom2": 81.8, "film_principal_strains": [0.0533, -0.0123], "angle_as_laid_between_film_shortest_in_plane_bond_and_face_shortest_repeat_degrees": 17.5, "k_mesh": [5, 2, 1], "crystals": ["TaN is indexed in P-6m2, with a = 2.930 Å, c = 2.880 Å, as DFT relaxed it. It started from the Crystallography Open Database's entry 1538016, which PET-MAD relaxed first.", "CoAl is indexed in Pm-3m, with a = 2.818 Å, as DFT relaxed it. It started from the Materials Project's entry mp-284, which PET-MAD relaxed first."], "structure_relaxed_by_PET_MAD": {"cell_angstrom": [[4.395, -2.537, 0.0], [5.86, 15.224, 0.0], [0.0, 0.0, 26.164]], "elements": ["Ta", "Ta", "Ta", "Ta", "Ta", "Ta", "Ta", "Ta", "Ta", "Ta", "Ta", "N", "N", "N", "N", "N", "N", "N", "N", "N", "N", "N", "Ta", "Ta", "Ta", "Ta", "Ta", "Ta", "Ta", "Ta", "Ta", "Ta", "Ta", "N", "N", "N", "N", "N", "N", "N", "N", "N", "N", "N", "Ta", "Ta", "Ta", "Ta", "Ta", "Ta", "Ta", "Ta", "Ta", "Ta", "Ta", "N", "N", "N", "N", "N", "N", "N", "N", "N", "N", "N", "Al", "Al", "Al", "Al", "Al", "Al", "Al", "Co", "Co", "Co", "Co", "Co", "Co", "Co", "Al", "Al", "Al", "Al", "Al", "Al", "Al", "Co", "Co", "Co", "Co", "Co", "Co", "Co", "Al", "Al", "Al", "Al", "Al", "Al", "Al", "Co", "Co", "Co", "Co", "Co", "Co", "Co", "Al", "Al", "Al", "Al", "Al", "Al", "Al", "Co", "Co", "Co", "Co", "Co", "Co", "Co"], "positions_angstrom": [[7.269, 12.717, 12.337], [5.92, 10.177, 12.342], [8.785, 10.161, 12.41], [4.36, 7.659, 12.406], [7.34, 7.608, 12.417], [2.904, 5.066, 12.418], [5.822, 5.111, 12.371], [1.503, 2.452, 12.377], [4.434, 2.508, 12.427], [0.002, 0.029, 12.406], [2.947, -0.069, 12.407], [4.396, 10.994, 10.94], [7.315, 5.923, 10.941], [5.867, 8.458, 10.936], [5.854, 3.392, 10.933], [4.376, 5.936, 10.937], [4.405, 0.818, 10.952], [2.944, 3.373, 10.944], [8.78, 13.521, 10.912], [1.468, 0.843, 10.909], [7.315, 11.006, 10.903], [5.854, 13.549, 10.913], [7.323, 12.691, 9.477], [5.858, 10.148, 9.482], [8.788, 10.152, 9.494], [4.392, 7.615, 9.497], [7.323, 7.614, 9.499], [2.929, 5.074, 9.5], [5.855, 5.076, 9.494], [1.469, 2.536, 9.494], [4.396, 2.535, 9.502], [-0.001, 0.002, 9.489], [2.933, -0.0, 9.492], [4.395, 10.995, 8.089], [7.325, 5.92, 8.089], [5.86, 8.458, 8.089], [5.86, 3.383, 8.089], [4.395, 5.92, 8.089], [4.395, 0.846, 8.089], [2.93, 3.383, 8.089], [2.93, -1.692, 8.089], [1.465, 0.846, 8.089], [7.325, 10.995, 8.089], [5.86, 13.532, 8.089], [7.325, 12.686, 6.539], [5.86, 10.149, 6.539], [8.79, 10.149, 6.539], [4.395, 7.612, 6.539], [7.325, 7.612, 6.539], [2.93, 5.074, 6.539], [5.86, 5.074, 6.539], [1.465, 2.537, 6.539], [4.395, 2.537, 6.539], [0.0, -0.0, 6.539], [2.93, -0.0, 6.539], [4.396, 10.995, 5.5], [7.326, 5.921, 5.5], [5.861, 8.458, 5.5], [5.861, 3.384, 5.5], [4.396, 5.921, 5.5], [4.396, 0.846, 5.5], [2.931, 3.384, 5.5], [2.931, -1.691, 5.5], [1.466, 0.846, 5.5], [7.326, 10.995, 5.5], [5.861, 13.533, 5.5], [1.866, 0.859, 14.706], [8.542, 13.043, 14.68], [1.603, 3.826, 14.712], [5.386, 6.843, 14.742], [5.664, 3.924, 14.733], [4.696, 9.837, 14.706], [8.794, 10.158, 14.978], [3.669, 2.489, 14.723], [4.189, -0.256, 14.605], [3.582, 5.33, 14.722], [6.931, 8.713, 14.628], [3.074, 8.102, 14.638], [6.627, 11.391, 14.58], [6.272, 14.05, 14.556], [4.02, 0.988, 16.677], [0.085, 0.609, 16.656], [3.638, 3.875, 16.699], [7.215, 7.104, 16.674], [3.254, 6.758, 16.687], [6.766, 10.028, 16.705], [6.421, 12.874, 16.695], [1.816, 2.263, 16.724], [2.274, -0.673, 16.658], [5.838, 2.6, 16.73], [5.024, 8.379, 16.69], [5.462, 5.467, 16.739], [4.592, 11.244, 16.758], [8.595, 11.661, 16.747], [2.08, 0.774, 18.671], [8.358, 13.098, 18.671], [1.661, 3.674, 18.671], [5.219, 6.936, 18.671], [5.637, 4.036, 18.671], [4.8, 9.836, 18.671], [8.776, 10.198, 18.671], [3.858, 2.405, 18.671], [4.277, -0.495, 18.671], [3.44, 5.305, 18.671], [6.998, 8.567, 18.671], [3.021, 8.204, 18.671], [6.579, 11.467, 18.671], [6.16, 14.366, 18.671], [4.068, 0.955, 20.664], [0.092, 0.592, 20.664], [3.649, 3.855, 20.664], [7.207, 7.117, 20.664], [3.231, 6.754, 20.664], [6.788, 10.017, 20.664], [6.37, 12.916, 20.664], [1.87, 2.224, 20.664], [2.289, -0.676, 20.664], [5.847, 2.586, 20.664], [5.01, 8.386, 20.664], [5.428, 5.486, 20.664], [4.591, 11.285, 20.664], [8.567, 11.648, 20.664]]}, "structure_relaxed_by_DFT": {"cell_angstrom": [[4.395, -2.537, 0.0], [5.86, 15.224, 0.0], [0.0, 0.0, 26.164]], "elements": ["Ta", "Ta", "Ta", "Ta", "Ta", "Ta", "Ta", "Ta", "Ta", "Ta", "Ta", "N", "N", "N", "N", "N", "N", "N", "N", "N", "N", "N", "Ta", "Ta", "Ta", "Ta", "Ta", "Ta", "Ta", "Ta", "Ta", "Ta", "Ta", "N", "N", "N", "N", "N", "N", "N", "N", "N", "N", "N", "Ta", "Ta", "Ta", "Ta", "Ta", "Ta", "Ta", "Ta", "Ta", "Ta", "Ta", "N", "N", "N", "N", "N", "N", "N", "N", "N", "N", "N", "Al", "Al", "Al", "Al", "Al", "Al", "Al", "Co", "Co", "Co", "Co", "Co", "Co", "Co", "Al", "Al", "Al", "Al", "Al", "Al", "Al", "Co", "Co", "Co", "Co", "Co", "Co", "Co", "Al", "Al", "Al", "Al", "Al", "Al", "Al", "Co", "Co", "Co", "Co", "Co", "Co", "Co", "Al", "Al", "Al", "Al", "Al", "Al", "Al", "Co", "Co", "Co", "Co", "Co", "Co", "Co"], "positions_angstrom": [[7.284, 12.712, 12.334], [5.932, 10.164, 12.328], [8.789, 10.15, 12.388], [4.364, 7.657, 12.388], [7.335, 7.598, 12.398], [2.898, 5.076, 12.402], [5.835, 5.106, 12.351], [1.481, 2.469, 12.36], [4.427, 2.526, 12.406], [0.004, 0.036, 12.383], [2.928, -0.043, 12.378], [4.402, 10.987, 10.932], [7.322, 5.917, 10.923], [5.871, 8.453, 10.924], [5.857, 3.394, 10.919], [4.372, 5.934, 10.932], [4.396, 0.828, 10.938], [2.943, 3.372, 10.936], [8.776, 13.528, 10.898], [1.459, 0.846, 10.902], [7.326, 11.0, 10.901], [5.856, 13.555, 10.918], [7.325, 12.69, 9.477], [5.859, 10.146, 9.48], [8.79, 10.15, 9.493], [4.394, 7.611, 9.493], [7.326, 7.611, 9.493], [2.927, 5.076, 9.497], [5.854, 5.077, 9.49], [1.468, 2.54, 9.492], [4.396, 2.536, 9.497], [-0.003, 0.002, 9.484], [2.929, 0.001, 9.488], [4.395, 10.995, 8.089], [7.325, 5.92, 8.089], [5.86, 8.458, 8.089], [5.86, 3.383, 8.089], [4.395, 5.92, 8.089], [4.395, 0.846, 8.089], [2.93, 3.383, 8.089], [2.93, -1.692, 8.089], [1.465, 0.846, 8.089], [7.325, 10.995, 8.089], [5.86, 13.532, 8.089], [7.325, 12.686, 6.539], [5.86, 10.149, 6.539], [8.79, 10.149, 6.539], [4.395, 7.612, 6.539], [7.325, 7.612, 6.539], [2.93, 5.074, 6.539], [5.86, 5.074, 6.539], [1.465, 2.537, 6.539], [4.395, 2.537, 6.539], [0.0, -0.0, 6.539], [2.93, -0.0, 6.539], [4.396, 10.995, 5.5], [7.326, 5.921, 5.5], [5.861, 8.458, 5.5], [5.861, 3.384, 5.5], [4.396, 5.921, 5.5], [4.396, 0.846, 5.5], [2.931, 3.384, 5.5], [2.931, -1.691, 5.5], [1.466, 0.846, 5.5], [7.326, 10.995, 5.5], [5.861, 13.533, 5.5], [1.798, 0.855, 14.67], [8.617, 13.018, 14.656], [1.587, 3.841, 14.704], [5.39, 6.838, 14.726], [5.638, 3.932, 14.727], [4.701, 9.817, 14.688], [8.814, 10.13, 14.955], [3.627, 2.524, 14.674], [4.155, -0.161, 14.548], [3.567, 5.34, 14.691], [6.933, 8.692, 14.602], [3.068, 8.09, 14.598], [6.668, 11.328, 14.558], [6.323, 13.936, 14.473], [3.997, 1.004, 16.642], [0.087, 0.608, 16.631], [3.629, 3.875, 16.67], [7.215, 7.096, 16.647], [3.254, 6.754, 16.662], [6.779, 10.017, 16.681], [6.43, 12.862, 16.659], [1.796, 2.272, 16.684], [2.276, -0.68, 16.608], [5.832, 2.604, 16.701], [5.023, 8.373, 16.657], [5.463, 5.462, 16.706], [4.598, 11.228, 16.724], [8.607, 11.651, 16.71], [2.08, 0.771, 18.637], [8.358, 13.095, 18.637], [1.661, 3.671, 18.637], [5.218, 6.933, 18.637], [5.637, 4.033, 18.637], [4.8, 9.833, 18.637], [8.776, 10.195, 18.637], [3.858, 2.402, 18.637], [4.277, -0.498, 18.637], [3.44, 5.302, 18.637], [6.997, 8.564, 18.637], [3.021, 8.202, 18.637], [6.579, 11.464, 18.637], [6.16, 14.364, 18.637], [4.068, 0.952, 20.629], [0.091, 0.59, 20.629], [3.649, 3.852, 20.629], [7.207, 7.114, 20.629], [3.23, 6.752, 20.629], [6.788, 10.014, 20.629], [6.37, 12.914, 20.629], [1.87, 2.221, 20.629], [2.289, -0.679, 20.629], [5.846, 2.583, 20.629], [5.009, 8.383, 20.629], [5.428, 5.483, 20.629], [4.591, 11.282, 20.629], [8.567, 11.645, 20.629]]}, "run_times": ["search of a film's placings with PET-MAD (122 atoms): 78 s on 16 vCPUs (AMD EPYC).", "r²SCAN+rVV10 relaxation of a slab, 5 runs (56 to 122 atoms): 83 to 1,240 s each on 16 vCPUs (Intel Xeon)."]}